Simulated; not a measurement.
{"formula": "CaYCu2", "space_group": "Amm2", "property": "electric field gradients and quadrupole couplings", "method": {"name": "r²SCAN", "program": "dft", "known_error": "In our tests on 74 crystals, 83 quadrupole couplings of various elements lay typically 10% from the measured ones, and within 25% four times in five, though small ones can be far off."}, "notes": ["The gradients are for atoms at rest. Vzz is the tensor's principal value of largest size. A coupling is the size of eQVzz/h, for the isotope's tabulated quadrupole moment Q (Stone, IAEA, INDC(NDS)-0833, 2021). A site's number counts its element's sites in the structure's order."], "caution": "Some of these results are doubtful; see the notes after them.", "values": {"sites": {"Ca": {"Vzz_1e21_V_per_m2": -0.6, "asymmetry": 0.8, "isotope": "43Ca", "quadrupole_coupling_size_MHz": 0.593, "highest_NQR_line_MHz": 0.119}, "Y": {"Vzz_1e21_V_per_m2": 3.59, "asymmetry": 0.76}, "Cu1": {"Vzz_1e21_V_per_m2": -3.54, "asymmetry": 0.46, "Vzz_axis": "along a", "isotope": "63Cu", "quadrupole_coupling_size_MHz": 18.8, "highest_NQR_line_MHz": 9.74}, "Cu2": {"Vzz_1e21_V_per_m2": 3.22, "asymmetry": 0.74, "Vzz_axis": "along b", "isotope": "63Cu", "quadrupole_coupling_size_MHz": 17.1, "highest_NQR_line_MHz": 9.33}}}, "structure": {"cell": {"a": 4.306, "b": 3.913, "c": 10.632}, "sites": [["Ca", "2a", 0, 0, 0], ["Y", "2b", 0.5, 0, 0.2803], ["Cu", "2a", 0, 0, 0.7109], ["Cu", "2b", 0.5, 0, 0.5807]], "relaxed_in": "r²SCAN", "starting_structure": "a calculated one from the Alexandria database"}, "ground_state": {"method": "r²SCAN", "program": "dft", "energy_above_hull_meV_per_atom": 46, "magnetic_order": "none"}, "notes_on_the_results": {"notes": ["By Löwdin's projections, Cu1's d orbitals hold 9.74 electrons, and dxy + dx²−y² − (dxz + dyz)/2 − dz² is +0.02, with z along the axis of Vzz; Cu2's d orbitals hold 9.74 electrons, and dxy + dx²−y² − (dxz + dyz)/2 − dz² is 0.00, with z along the axis of Vzz. These counts move charge from anions to cations, so they compare only between sites with like neighbours, and to about 0.03 electron. A positive imbalance makes Vzz more positive, but uneven p orbitals, which aren't counted, often outweigh it.", "At Ca and Y, a coarser mesh of k-points may change the gradient by up to a quarter, or by 0.04 × 10²¹ V/m² where it is small."]}, "run_times": {"this_property": ["r²SCAN single point with electric field gradients, 2 runs (4 atoms): 26 s (4,680 k-points) and 41 s (11,172 k-points) on 16 vCPUs (AMD EPYC).", "r²SCAN single point (4 atoms, 2,352 k-points): 63 s on 4 vCPUs (AMD EPYC).", "Together these used 22 vCPU-minutes."]}}